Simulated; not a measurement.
{"formula": "La4PtTe2S", "space_group": "P2/m", "property": "surface energy and work function", "of": {"face": "(1 0 0)", "termination": "half a plane of TeS, with La at 1.69 Å beneath it as cut"}, "method": {"name": "r²SCAN+rVV10 on a slab", "program": "dft", "known_error": "In our r²SCAN tests, work functions were 0.2 eV too low on average and up to 0.7 (37 faces of 16 crystals), and five elements' mean surface energies within 21% of measurement; compounds' are untested."}, "notes": ["The surface stress is rough: in our test on one face of a metal, it went from 0.8 to 1.9 N/m with the mesh and the thickness.", "The cut leaves half of one plane on each side, and a face that ends in a whole plane can have very different values.", "The cut breaks 8.9 La–S (2.96 to 3.08 Å) and 8.9 La–Te (3.24 to 3.29 Å) bonds per nm², for the two new faces together.", "The slab is bare and stoichiometric. A learned potential (PET-OMat) chose its cut and starting positions, from which r²SCAN+rVV10 relaxed it. A reconstruction may have been missed, and no other thickness was tried.", "The values leave out spin–orbit coupling."], "structure": {"cell": {"a": 7.65, "b": 4.271, "c": 7.863, "beta": 109.51}, "sites": [["La", "2m", 0.266, 0, 0.775], ["La", "2n", 0.2277, 0.5, 0.213], ["Pt", "1a", 0, 0, 0], ["Te", "1f", 0, 0.5, 0.5], ["Te", "1g", 0.5, 0, 0.5], ["S", "1e", 0.5, 0.5, 0]], "relaxed_in": "r²SCAN+rVV10", "starting_structure": "a calculated one from the Alexandria database", "slab": {"atoms": 32, "thickness_A": 14.4, "surface_cell": {"a": 7.86, "b": 8.54, "gamma": 90.0}}}, "values": {"surface_energy_J_per_m2": 1.09, "work_function_eV": 4.17, "tensile_surface_stress_averaged_over_directions_N_per_m": -0.3, "outer_atoms_move_out_from_slab_middle_A": {"Te": 0.02, "S": -0.3}}, "ground_state": {"method": "r²SCAN+rVV10", "program": "dft", "energy_above_hull_meV_per_atom": 29, "magnetic_order": "none"}, "notes_on_the_results": {"notes": ["Another cut of this face gives 1.28 J/m², as the mean of its two sides."]}, "run_times": {"this_property": ["The learned potential PET-OMat, first guess at the structure, which DFT may not use (8 atoms): 9 s on 4 vCPUs (AMD EPYC).", "The learned potential PET-OMat, screening and relaxations of candidate slabs, 3 runs (at most 112 atoms): from 28 s (1 face) to 2.6 min (14 faces) on 16 vCPUs, summing to 3.6 min.", "r²SCAN+rVV10 relaxation in a fixed cell, 4 runs (cell with vacuum): from 38 s (16 atoms, 45 k-points, 4 steps) to 3.1 min (32 atoms, 25 k-points, 7 steps) on 16 vCPUs (Intel Xeon), summing to 6.8 min.", "r²SCAN+rVV10 single point, 8 runs: from 35 s (8 atoms, 819 k-points) to 98 s (32 atoms, 56 k-points, cell with vacuum) on 16 vCPUs (Intel Xeon), summing to 8.3 min.", "Together these used 5.0 vCPU-hours.", "These runs were for 4 cuts of its faces together."]}}